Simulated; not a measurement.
{"formula": "K4Be3O5", "space_group": "C2/c", "property": "infrared spectrum", "method": {"name": "r²SCAN, from the harmonic vibrations at Γ and the Born charges", "program": "dft", "known_error": "In our tests of r²SCAN on 200 measured infrared and Raman lines of 41 crystals, half of the frequencies were within 1.6% and nine in ten within 7%, soft ones worst, but no intensity was compared with a measurement."}, "notes": ["By symmetry, the optical modes are 16Ag + 20Bg, seen in Raman spectra alone; and 15Au + 18Bu, seen in infrared spectra alone.", "Only a few kinds of bond are examined in naming a mode's motion, so it may also stretch others.", "The lines are at their harmonic, transverse frequencies. Stability away from Γ wasn't calculated. Intensities are areas, averaged over directions and for a mole of the formula as it's written. A relative one has the largest as 100, and is null where symmetry forbids the line. Brackets give the direction of the field that is absorbed. Only the main shares of the kinetic energy are given.", "The remaining notes are on the crystal's structure and ground state.", "The gap in r²SCAN is typically 20 to 30% too narrow, by our tests."], "structure": {"cell": {"a": 10.28, "b": 7.214, "c": 10.733, "beta": 118.1}, "sites": [["K", "8f", 0.1659, 0.107, 0.0937], ["K", "8f", 0.1726, 0.4203, 0.5767], ["Be", "4e", 0, 0.2314, 0.25], ["Be", "4e", 0, 0.5197, 0.25], ["Be", "4e", 0, 0.8096, 0.25], ["O", "4e", 0, 0.021, 0.25], ["O", "8f", 0.052, 0.324, 0.8783], ["O", "8f", 0.1274, 0.3609, 0.2672]], "relaxed_in": "r²SCAN", "starting_structure": "a calculated one from the Materials Project"}, "values": {"infrared_active_lines": 33, "strongest_line_cm-1": 778, "its_intensity_km_per_mol": 1436, "total_intensity_km_per_mol": 5868, "highest_polar_longitudinal_frequency_cm-1": 1204, "lines": [{"frequency_cm-1": 66, "symmetry": "Bu (⊥ b)", "relative_intensity": 0, "raman_active": false, "kinetic_energy": "K 99%"}, {"frequency_cm-1": 70, "symmetry": "Ag", "relative_intensity": null, "raman_active": true, "kinetic_energy": "K 75%, O 20%"}, {"frequency_cm-1": 75, "symmetry": "Au (∥ b)", "relative_intensity": 3, "raman_active": false, "kinetic_energy": "K 84%"}, {"frequency_cm-1": 82, "symmetry": "Bg", "relative_intensity": null, "raman_active": true, "kinetic_energy": "K 77%, O 21%"}, {"frequency_cm-1": 83, "symmetry": "Bu (⊥ b)", "relative_intensity": 3, "raman_active": false, "kinetic_energy": "O 74%, K 21%"}, {"frequency_cm-1": 86, "symmetry": "Bg", "relative_intensity": null, "raman_active": true, "kinetic_energy": "O 60%, K 36%"}, {"frequency_cm-1": 91, "symmetry": "Bg", "relative_intensity": null, "raman_active": true, "kinetic_energy": "O 48%, K 37%"}, {"frequency_cm-1": 96, "symmetry": "Ag", "relative_intensity": null, "raman_active": true, "kinetic_energy": "K 88%"}, {"frequency_cm-1": 97, "symmetry": "Au (∥ b)", "relative_intensity": 0, "raman_active": false, "kinetic_energy": "K 94%"}, {"frequency_cm-1": 102, "symmetry": "Bg", "relative_intensity": null, "raman_active": true, "kinetic_energy": "K 83%, O 15%"}, {"frequency_cm-1": 114, "symmetry": "Bu (⊥ b)", "relative_intensity": 0, "raman_active": false, "kinetic_energy": "K 84%, O 15%"}, {"frequency_cm-1": 120, "symmetry": "Au (∥ b)", "relative_intensity": 0, "raman_active": false, "kinetic_energy": "K 87%"}, {"frequency_cm-1": 120, "symmetry": "Bg", "relative_intensity": null, "raman_active": true, "kinetic_energy": "K 86%"}, {"frequency_cm-1": 121, "symmetry": "Ag", "relative_intensity": null, "raman_active": true, "kinetic_energy": "K 62%, O 33%"}, {"frequency_cm-1": 134, "symmetry": "Bu (⊥ b)", "relative_intensity": 6, "raman_active": false, "kinetic_energy": "K 56%, O 40%"}, {"frequency_cm-1": 142, "symmetry": "Ag", "relative_intensity": null, "raman_active": true, "kinetic_energy": "K 58%, O 35%"}, {"frequency_cm-1": 145, "symmetry": "Au (∥ b)", "relative_intensity": 0, "raman_active": false, "kinetic_energy": "O 73%, K 27%"}, {"frequency_cm-1": 150, "symmetry": "Bg", "relative_intensity": null, "raman_active": true, "kinetic_energy": "K 65%, O 32%"}, {"frequency_cm-1": 151, "symmetry": "Ag", "relative_intensity": null, "raman_active": true, "kinetic_energy": "K 74%, O 22%"}, {"frequency_cm-1": 159, "symmetry": "Bu (⊥ b)", "relative_intensity": 13, "raman_active": false, "kinetic_energy": "O 61%, K 32%"}, {"frequency_cm-1": 163, "symmetry": "Au (∥ b)", "relative_intensity": 3, "raman_active": false, "kinetic_energy": "K 81%, O 16%"}, {"frequency_cm-1": 170, "symmetry": "Ag", "relative_intensity": null, "raman_active": true, "kinetic_energy": "K 69%, O 26%"}, {"frequency_cm-1": 174, "symmetry": "Bg", "relative_intensity": null, "raman_active": true, "kinetic_energy": "K 67%, O 31%"}, {"frequency_cm-1": 177, "symmetry": "Bu (⊥ b)", "relative_intensity": 2, "raman_active": false, "kinetic_energy": "K 85%"}, {"frequency_cm-1": 178, "symmetry": "Bg", "relative_intensity": null, "raman_active": true, "kinetic_energy": "K 73%, O 24%"}, {"frequency_cm-1": 181, "symmetry": "Ag", "relative_intensity": null, "raman_active": true, "kinetic_energy": "K 71%, O 29%"}, {"frequency_cm-1": 183, "symmetry": "Au (∥ b)", "relative_intensity": 9, "raman_active": false, "kinetic_energy": "K 66%, O 26%"}, {"frequency_cm-1": 192, "symmetry": "Bu (⊥ b)", "relative_intensity": 14, "raman_active": false, "kinetic_energy": "O 55%, K 37%"}, {"frequency_cm-1": 195, "symmetry": "Ag", "relative_intensity": null, "raman_active": true, "kinetic_energy": "K 100%"}, {"frequency_cm-1": 206, "symmetry": "Bg", "relative_intensity": null, "raman_active": true, "kinetic_energy": "O 57%, K 25%, Be 17%"}, {"frequency_cm-1": 206, "symmetry": "Bu (⊥ b)", "relative_intensity": 15, "raman_active": false, "kinetic_energy": "K 55%, O 37%"}, {"frequency_cm-1": 211, "symmetry": "Au (∥ b)", "relative_intensity": 1, "raman_active": false, "kinetic_energy": "K 90%"}, {"frequency_cm-1": 213, "symmetry": "Bg", "relative_intensity": null, "raman_active": true, "kinetic_energy": "O 51%, K 36%"}, {"frequency_cm-1": 257, "symmetry": "Au (∥ b)", "relative_intensity": 0, "raman_active": false, "kinetic_energy": "O 89%"}, {"frequency_cm-1": 259, "symmetry": "Ag", "relative_intensity": null, "raman_active": true, "kinetic_energy": "O 98%"}, {"frequency_cm-1": 299, "symmetry": "Bu (⊥ b)", "relative_intensity": 2, "raman_active": false, "kinetic_energy": "O 78%, Be 18%"}, {"frequency_cm-1": 302, "symmetry": "Bg", "relative_intensity": null, "raman_active": true, "kinetic_energy": "O 78%, Be 18%"}, {"frequency_cm-1": 312, "symmetry": "Bg", "relative_intensity": null, "raman_active": true, "kinetic_energy": "O 75%, Be 17%"}, {"frequency_cm-1": 320, "symmetry": "Bu (⊥ b)", "relative_intensity": 3, "raman_active": false, "kinetic_energy": "O 76%, Be 18%"}, {"frequency_cm-1": 443, "symmetry": "Bu (⊥ b)", "relative_intensity": 1, "raman_active": false, "kinetic_energy": "O 91%"}, {"frequency_cm-1": 450, "symmetry": "Bg", "relative_intensity": null, "raman_active": true, "kinetic_energy": "O 90%"}, {"frequency_cm-1": 468, "symmetry": "Bg", "relative_intensity": null, "raman_active": true, "kinetic_energy": "O 92%"}, {"frequency_cm-1": 471, "symmetry": "Bu (⊥ b)", "relative_intensity": 1, "raman_active": false, "kinetic_energy": "O 90%"}, {"frequency_cm-1": 496, "symmetry": "Ag", "relative_intensity": null, "raman_active": true, "kinetic_energy": "O 91%"}, {"frequency_cm-1": 497, "symmetry": "Au (∥ b)", "relative_intensity": 0, "raman_active": false, "kinetic_energy": "O 92%"}, {"frequency_cm-1": 544, "symmetry": "Bu (⊥ b)", "relative_intensity": 0, "raman_active": false, "kinetic_energy": "Be 89%"}, {"frequency_cm-1": 545, "symmetry": "Bg", "relative_intensity": null, "raman_active": true, "kinetic_energy": "Be 88%"}, {"frequency_cm-1": 556, "symmetry": "Ag", "relative_intensity": null, "raman_active": true, "kinetic_energy": "O 85%"}, {"frequency_cm-1": 560, "symmetry": "Bg", "relative_intensity": null, "raman_active": true, "kinetic_energy": "Be 85%"}, {"frequency_cm-1": 561, "symmetry": "Au (∥ b)", "relative_intensity": 25, "raman_active": false, "kinetic_energy": "O 84%, Be 16%"}, {"frequency_cm-1": 563, "symmetry": "Bu (⊥ b)", "relative_intensity": 0, "raman_active": false, "kinetic_energy": "Be 83%, O 16%"}, {"frequency_cm-1": 626, "symmetry": "Bu (⊥ b)", "relative_intensity": 16, "raman_active": false, "kinetic_energy": "Be 83%, O 16%"}, {"frequency_cm-1": 627, "symmetry": "Bg", "relative_intensity": null, "raman_active": true, "kinetic_energy": "Be 83%, O 17%"}, {"frequency_cm-1": 642, "symmetry": "Bu (⊥ b)", "relative_intensity": 12, "raman_active": false, "kinetic_energy": "Be 85%", "motion": "stretches Be–O"}, {"frequency_cm-1": 654, "symmetry": "Bg", "relative_intensity": null, "raman_active": true, "kinetic_energy": "Be 82%, O 17%", "motion": "stretches Be–O"}, {"frequency_cm-1": 679, "symmetry": "Ag", "relative_intensity": null, "raman_active": true, "kinetic_energy": "O 96%"}, {"frequency_cm-1": 681, "symmetry": "Au (∥ b)", "relative_intensity": 0, "raman_active": false, "kinetic_energy": "O 95%"}, {"frequency_cm-1": 750, "symmetry": "Ag", "relative_intensity": null, "raman_active": true, "kinetic_energy": "O 90%", "motion": "stretches Be–O"}, {"frequency_cm-1": 755, "symmetry": "Au (∥ b)", "relative_intensity": 2, "raman_active": false, "kinetic_energy": "O 93%", "motion": "stretches Be–O"}, {"frequency_cm-1": 778, "symmetry": "Ag", "relative_intensity": null, "raman_active": true, "kinetic_energy": "Be 79%, O 21%", "motion": "stretches Be–O"}, {"frequency_cm-1": 778, "symmetry": "Au (∥ b)", "relative_intensity": 100, "raman_active": false, "kinetic_energy": "Be 81%, O 19%", "motion": "stretches Be–O"}, {"frequency_cm-1": 909, "symmetry": "Bu (⊥ b)", "relative_intensity": 55, "raman_active": false, "kinetic_energy": "Be 75%, O 25%", "motion": "stretches Be–O"}, {"frequency_cm-1": 936, "symmetry": "Bu (⊥ b)", "relative_intensity": 53, "raman_active": false, "kinetic_energy": "Be 75%, O 24%", "motion": "stretches Be–O"}, {"frequency_cm-1": 936, "symmetry": "Bg", "relative_intensity": null, "raman_active": true, "kinetic_energy": "Be 76%, O 24%", "motion": "stretches Be–O"}, {"frequency_cm-1": 953, "symmetry": "Bg", "relative_intensity": null, "raman_active": true, "kinetic_energy": "Be 72%, O 28%", "motion": "stretches Be–O"}, {"frequency_cm-1": 1051, "symmetry": "Ag", "relative_intensity": null, "raman_active": true, "kinetic_energy": "Be 88%", "motion": "stretches Be–O"}, {"frequency_cm-1": 1052, "symmetry": "Au (∥ b)", "relative_intensity": 0, "raman_active": false, "kinetic_energy": "Be 88%", "motion": "stretches Be–O"}, {"frequency_cm-1": 1142, "symmetry": "Ag", "relative_intensity": null, "raman_active": true, "kinetic_energy": "Be 68%, O 32%", "motion": "stretches Be–O"}, {"frequency_cm-1": 1145, "symmetry": "Au (∥ b)", "relative_intensity": 64, "raman_active": false, "kinetic_energy": "Be 68%, O 32%", "motion": "stretches Be–O"}]}, "ground_state": {"method": "r²SCAN", "program": "dft", "energy_above_hull_meV_per_atom": 0, "magnetic_order": "none"}, "notes_on_the_results": {"notes": ["The Born charges, as means over directions and each element's atoms, are 1.15 for K, 1.44 for Be and −1.79 for O. A line's dipole needn't follow from the mean Born charges, since their principal values run from 0.43 to 2.19 for Be and from −2.76 to −1.21 for O."]}, "run_times": {"this_property": ["r²SCAN DFPT Γ-point phonons, permittivity and Born charges with their ground state (24 atoms, 40 k-points, further k-points of its own for the field's response): 47 s on 16 vCPUs (AMD EPYC)."]}}